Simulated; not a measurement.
{"formula": "ZnTa2O6", "space_group": "P321", "property": "dielectric response", "method": {"name": "r²SCAN perturbation theory, at 0 K", "program": "dft", "known_error": "In our tests against measurements, in r²SCAN, electronic permittivities over 5, in transition metals' compounds, were typically 16% too high (12 crystals), and static ones over 40 were from 6 to 130% too high, the largest worst (8, mostly measured at room temperature)."}, "notes": ["The indices and the reflectance, at normal incidence, hold well below the gap and above the vibrations, and the polarisability is by Clausius and Mossotti's relation. A single permittivity is a mean over directions, and the single index and the reflectance follow from the mean electronic permittivity. The principal indices are listed lowest first, and the birefringence is their spread.", "Tensors have x along a and y in the plane of a and b, and a Born tensor is that of the atom at its site's listed position, with a row for each direction of the field. An element's sites are numbered in the structure's order.", "The listed frequencies are harmonic, at Γ and transverse, with each degenerate set given once. Stability away from Γ wasn't calculated.", "The static permittivity is for a cell that keeps its shape, so it leaves out any part from a piezoelectric strain.", "The values leave out spin–orbit coupling.", "The remaining notes are on the crystal's structure and ground state.", "In a wide-gap oxide of Ti, V, Nb, Ta, Mo or W, the gap in r²SCAN is typically 0 to 15% below the measured edge of absorption, by our tests."], "caution": "Some of these results are doubtful; see the notes after them.", "structure": {"cell": {"a": 8.702, "c": 4.572}, "sites": [["Zn", "1a", 0, 0, 0], ["Zn", "2d", "1/3", "2/3", 0.4902], ["Ta", "3e", 0.6371, 0, 0], ["Ta", "3f", 0.3027, 0, 0.5], ["O", "6g", 0.0995, 0.541, 0.7392], ["O", "6g", 0.111, 0.8786, 0.7624], ["O", "6g", 0.2105, 0.7805, 0.2557]], "relaxed_in": "r²SCAN", "starting_structure": "a calculated one from the Alexandria database"}, "values": {"static_permittivity": 40.2, "electronic_permittivity": 5.19, "ionic_permittivity": 35.1, "refractive_index": 2.28, "principal_refractive_indices": [2.234, 2.234, 2.361], "birefringence": 0.127, "reflectance_below_the_gap": 0.152, "electronic_polarisability_Å3_per_formula_unit": 13.9, "static_permittivity_tensor": [[25.5, 0, 0], [0, 25.5, 0], [0, 0, 69.7]], "electronic_permittivity_tensor": [[4.99, 0, 0], [0, 4.99, 0], [0, 0, 5.57]], "born_charges_e": [{"site": "Zn1", "mean": 2.56, "tensor": [[2.58, 0, 0], [0, 2.58, 0], [0, 0, 2.51]]}, {"site": "Zn2", "mean": 2.57, "tensor": [[2.7, 0.12, 0], [-0.12, 2.7, 0], [0, 0, 2.31]]}, {"site": "Ta1", "mean": 7.15, "tensor": [[6.72, 0, 0], [0, 6.58, 0.01], [0, -0.33, 8.17]]}, {"site": "Ta2", "mean": 7.1, "tensor": [[6.35, 0, 0], [0, 7.22, 0.31], [0, -0.33, 7.74]]}, {"site": "O1", "mean": -2.79, "tensor": [[-2.48, 0.65, 1.35], [0.75, -2.81, -1.15], [1.44, -1.46, -3.08]]}, {"site": "O2", "mean": -2.75, "tensor": [[-2.19, -0.69, 1.07], [-0.67, -2.97, 1.25], [1.15, 1.63, -3.09]]}, {"site": "O3", "mean": -2.87, "tensor": [[-2.22, -0.63, -0.87], [-0.49, -3.41, -1.53], [-0.98, -1.79, -2.98]]}], "infrared_active_frequencies_cm-1": [69, 95, 103, 112, 141, 147, 148, 174, 194, 206, 219, 221, 228, 233, 242, 248, 271, 275, 290, 326, 345, 356, 378, 380, 395, 403, 404, 417, 445, 455, 466, 507, 526, 574, 584, 623, 636, 695, 833, 841], "permittivity_that_each_adds": [2.75, 0.27, 0.11, 0.0, 0.48, 0.03, 0.46, 15.4, 0.33, 0.12, 0.69, 0.31, 0.37, 0.0, 2.23, 2.75, 4.66, 0.02, 0.07, 0.0, 0.0, 0.0, 0.0, 0.0, 0.0, 0.01, 0.11, 0.2, 0.05, 0.44, 0.97, 0.36, 0.5, 0.54, 0.29, 0.37, 0.08, 0.01, 0.0, 0.0], "other_optical_frequencies_cm-1": [99, 127, 219, 278, 348, 412, 455, 466, 524, 621, 677, 887], "highest_polar_longitudinal_frequency_cm-1": 842}, "measured": ["Measured on ZnTa2O6 (Pbcn): static permittivity 38 (ceramic, 298 K).", "Measured on ZnTa2O6 (Pbcn): static permittivity 38 (ceramic, at microwave frequency)."], "ground_state": {"method": "r²SCAN", "program": "dft", "energy_above_hull_meV_per_atom": 17, "magnetic_order": "none"}, "notes_on_the_results": {"notes": ["The k-mesh may be coarse for the vibrations. It wasn't refined further, since a small error in their forces would change the static permittivity by under 4%.", "Of the 35.1 that the ions add to the mean permittivity, 15.4 comes from the vibration at 174 cm⁻¹ (kinetic energy 75% O, 14% Zn and 11% Ta) and 4.66 from that at 271 cm⁻¹ (85% O). The lowest vibration that adds 0.1 or more is at 69 cm⁻¹ (95% Ta), and adds 2.75. The polar vibrations' mean frequency, weighted by what each adds and taken over inverse squares, is 160 cm⁻¹.", "The lowest optical vibration's kinetic energy is 95% Ta, and the highest one's 99% O.", "The remaining notes are on the crystal's structure and ground state.", "The crystal lies 17 meV per atom above another structure of this formula, a measured one (COD 2002311) in space group Pbcn."]}, "run_times": {"this_property": ["r²SCAN DFPT Γ-point phonons, permittivity and Born charges with their ground state (27 atoms, 36 k-points, further k-points of its own for the field's response): 83 s on 16 vCPUs (AMD EPYC)."]}}